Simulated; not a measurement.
{"material": "amorphous Si₅₉C₄₁ at 2.474 g/cm³", "nominal_atomic_percent": {"C": 41.0, "Si": 59.0}, "how_its_cells_were_made": "Learned potentials (NEPs) cooled 6 melts of about 100 atoms (starting temperature 3300 to 3500 K) at 29 to 480 K/ps, at the stated density. Of several coolings of each, the amorphous one of lowest energy was annealed by the learned potential PET-MAD. The amorphous ones were 5 from the NEP fitted to PBEsol. VASP, in r²SCAN+rVV10 without spin, then relaxed each glass's atoms at 0 K. Springs hindered gas molecules from forming while it was hot. The density is an input. So fast a quench leaves far more dangling bonds than a real film has, and the composition may really crystallise or unmix.", "remarks": ["Some of these results are doubtful; see the notes after them."], "cell": "Number 3 of 5. One cell's values scatter about the glass's.", "atoms_in_the_cell": {"C": 41, "Si": 59}, "structure": {"method": "A learned potential's quench, last relaxed in r²SCAN+rVV10 by our DFT code.", "cubic_cell_side_angstrom": 11.3, "positions_angstrom": {"C": [[0.7, 0.99, 1.64], [8.81, 2.72, 3.99], [6.77, 3.48, 0.16], [9.64, 8.15, 1.99], [2.68, 0.97, 10.42], [6.52, 1.51, 2.73], [9.49, 0.74, 8.79], [1.64, 2.03, 7.4], [6.75, 10.89, 8.78], [9.47, 6.05, 7.89], [9.99, 3.13, 6.87], [7.08, 2.72, 8.07], [4.1, 3.73, 10.06], [0.79, 3.32, 0.16], [7.65, 9.89, 0.43], [9.39, 1.75, 0.99], [3.46, 4.91, 4.01], [3.53, 6.5, 9.44], [11.04, 5.95, 0.18], [6.45, 5.39, 8.91], [4.44, 1.4, 8.0], [3.3, 1.76, 5.07], [3.74, 2.82, 1.63], [9.37, 11.05, 3.04], [9.72, 5.8, 4.93], [8.31, 5.64, 2.2], [0.99, 6.78, 3.44], [11.07, 4.01, 2.66], [0.18, 1.53, 4.61], [9.28, 3.75, 9.83], [5.34, 5.94, 0.54], [1.04, 4.37, 5.54], [8.92, 11.17, 6.04], [3.68, 4.4, 7.17], [8.85, 8.88, 8.82], [0.3, 9.79, 3.92], [0.9, 4.81, 8.67], [5.8, 8.23, 10.15], [5.35, 0.92, 11.1], [2.55, 5.63, 1.1], [8.16, 6.59, 10.88]], "Si": [[1.92, 7.5, 6.38], [6.48, 9.24, 1.89], [3.66, 10.98, 7.67], [10.97, 2.58, 1.44], [0.01, 0.22, 3.21], [0.52, 3.55, 7.18], [4.92, 7.91, 0.6], [2.94, 4.79, 8.87], [10.98, 11.22, 9.42], [0.17, 8.25, 2.62], [7.1, 0.33, 5.57], [7.07, 5.33, 0.75], [9.66, 10.03, 4.63], [8.87, 7.61, 5.06], [4.17, 1.87, 9.84], [1.76, 0.68, 8.77], [5.21, 9.66, 9.03], [1.74, 9.86, 5.18], [5.36, 5.43, 7.25], [2.07, 1.95, 0.61], [0.52, 7.75, 0.09], [9.29, 9.95, 1.44], [5.93, 11.1, 3.53], [2.77, 7.11, 11.13], [8.3, 2.47, 11.0], [9.15, 4.81, 6.47], [3.98, 10.9, 10.91], [2.76, 5.17, 5.69], [6.23, 1.07, 7.7], [5.37, 6.43, 9.98], [2.57, 6.0, 2.92], [8.03, 7.51, 2.86], [9.03, 2.5, 8.38], [9.82, 1.86, 5.43], [8.52, 10.68, 8.07], [8.51, 1.38, 2.63], [0.86, 3.22, 4.0], [1.56, 1.03, 5.75], [7.01, 2.42, 4.48], [9.45, 6.55, 0.9], [7.65, 8.4, 10.41], [6.08, 3.72, 9.62], [0.28, 5.97, 4.94], [6.92, 3.91, 6.44], [8.38, 5.46, 9.38], [10.64, 0.27, 0.43], [11.12, 4.37, 10.22], [5.56, 2.17, 1.2], [3.17, 3.1, 3.51], [7.05, 0.24, 10.58], [9.38, 4.55, 3.4], [8.69, 7.65, 7.42], [3.89, 7.54, 7.86], [10.77, 8.74, 9.39], [0.8, 4.89, 1.25], [3.86, 11.2, 4.97], [3.45, 2.51, 6.87], [0.1, 6.55, 8.14], [3.98, 4.5, 0.61]]}}, "density": {"method": "It's an input.", "g_per_cm3": 2.47}, "pressure": {"method": "The static pressure at that density, in r²SCAN+rVV10 by our DFT code.", "known_error": "It was within 1.5 GPa of VASP's in 19 films. It depends on the quench, and isn't a prediction of a deposited film's stress.", "gpa": -9.3}, "thermal_conductivity": {"method": "Calculated by the harmonic theory of Allen and Feldman, in r²SCAN+rVV10 without spin, by our plane-wave PAW DFT code. That relaxed the cell's atoms again at its volume, to 0.003 eV/Å, and found its force constants by perturbation theory, at 500 eV and the k-point (¼, ¼, ¼). They were interpolated to 4×4×4 wavevectors. The long-ranged forces of the Born charges are left out in this cell, where the filled and empty levels at that k-point, which may be a defect's, lie within 0.5 eV, and the levels there are smeared by 0.05 eV. A mode's diffusivity sums its couplings to the others by the heat flux, and we gave that sum's delta function a Gaussian's standard deviation of 1.5 meV, which is four spacings of the lower half of the modes. The modes have Bose–Einstein statistics, and the structure is frozen at every temperature. Anharmonicity, the long free paths of sound waves, any electrons' heat and a film's interfaces are left out.", "known_error": "It failed its check, and can read far too low. For 17 films of silicon nitride, silicon and carbon at room temperature, it gave a median 0.7 of the measured value, and 0.4 to 1.0 for eight in ten. It told them apart no better than one constant does. Hydrogenated silicon came out at a third of the measured value, and a bulk diamond-like carbon at under a tenth. Three carbon films read 0.8 to 1.5 at room temperature, and 0.4 to 0.9 at 100 K.", "cautions": ["Some of these results are doubtful; see the notes after them."], "at_300_k_w_per_m_k": 0.958, "along_x_y_and_z_at_300_k_w_per_m_k": [0.939, 0.914, 1.02], "by_temperature_w_per_m_k": {"100 K": 0.437, "150 K": 0.658, "200 K": 0.802, "250 K": 0.896, "300 K": 0.958, "400 K": 1.03, "500 K": 1.07, "600 K": 1.09}, "notes_on_the_results": {"cautions": ["In this cell, halving or doubling the Gaussian changes the value at 100 K by 20%."]}}, "notes_on_the_results": {"remarks": ["1 of the 6 melts ended with crystallites or stacked layers, and is left out.", "The cells that count have small voids, as 2% of their volume lies over 2.5 Å from any atom."]}, "run_times": ["r²SCAN+rVV10 relaxation, perturbation theory and Allen–Feldman sums in our DFT code (100 atoms): 502 s on 16 vCPUs (AMD EPYC)."]}